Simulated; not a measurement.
{"formula": "Ca3CdCl8", "space_group": "R-3m", "property": "orbital make-up of the electronic states", "method": {"name": "r²SCAN+rVV10, with Löwdin's projections of the states", "program": "our DFT code", "known_error": "In our tests on 61 crystals, our DFT code and VASP agreed within 0.05 eV on a centre and 1 point on a share nine times in ten, but another choice of orbitals often changes a share by 10 to 60% of itself, and typically moves a centre by 0.1 eV, or by 0.3 for an early metal's d and 0.7 for a metal's p."}, "notes": ["Our DFT code projects the states on free atoms' orbitals, made orthogonal by Löwdin's method, and our own script averages over energy, so counts and shares are approximate.", "A shell's centre is the mean energy of the middle 80% of its filled states, over all its element's atoms, and its marks are the means around their 10% and 90% points. Its count includes its share of the bonds, so a formally empty shell has one too.", "In our tests against measurement (in arXiv:1505.05245 and arXiv:2007.11150), r²SCAN put the d states of Zn and Cd 1.6 to 3.2 eV too high.", "Energies are from the valence-band top, and states are counted down to −17 eV. A shell may have gaps between its marks, so its centre is a mean and needn't be a level. Weight in a distant band can pull a mark far out, and the centre too.", "The shares of the highest filled and the lowest empty state are means over any states that are degenerate with them. Those within 0.3 eV can differ, since a flatter band nearby can outweigh that state.", "The empty d shell of Ca is projected on for the shares, and not for the counts.", "The d shell of Ca is wide enough to take in part of the neighbours' states, so its weight in the filled states can be too high.", "The remaining notes are on the crystal's structure and ground state.", "The gap of a halide in r²SCAN+rVV10 is typically 25 to 35% too narrow, by our tests."], "caution": "Some of these results are doubtful; see the notes after them.", "values": {"filled_shells": {"Cd 4d": {"electrons_per_atom": 10.0, "centre_eV": -6.36, "lower_mark_eV": -6.4, "upper_mark_eV": -6.1}, "Cl 3p": {"electrons_per_atom": 5.7, "centre_eV": -1.27, "lower_mark_eV": -2.3, "upper_mark_eV": -0.4}}, "shares_within_0.3_eV_of_the_valence_band_top_percent": {"Cl 3p": 95, "Cd 4d": 3, "Ca 3d": 1, "the rest": 1}, "shares_within_0.3_eV_of_the_conduction_band_bottom_percent": {"Ca 3d": 17, "Cl 3p": 10, "the rest": 72}, "shares_of_the_highest_filled_state_percent": {"Cl 3p": 99, "the rest": 1}, "shares_of_the_lowest_empty_state_percent": {"Ca 3d": 17, "Cl 3p": 8, "the rest": 75}}, "structure": {"cell": {"a": 8.059, "c": 17.075}, "sites": [["Ca", "9d", 0.5, 0, 0.5], ["Cd", "3b", 0, 0, 0.5], ["Cl", "6c", 0, 0, 0.2483], ["Cl", "18h", 0.1617, 0.8383, 0.5823]], "relaxed_in": "r²SCAN+rVV10", "starting_structure": "a calculated one from the Alexandria database"}, "ground_state": {"method": "r²SCAN+rVV10", "program": "our DFT code", "energy_above_hull_meV_per_atom": 31, "magnetic_order": "none"}, "notes_on_the_results": {"notes": ["The rest of the states lies in shells that aren't named, such as most elements' outer s, or in no orbital, as between the atoms. At the conduction-band bottom it is so large that the named shells are a poor description. Most metals' empty p shells aren't projected on, so their neighbours' counts and shares take in part of that weight."]}, "run_times": {"this_property": ["Our DFT code, r²SCAN+rVV10 single point with density of states, 2 runs (12 atoms, 4×4×4 k-mesh, 9×9×9 k-mesh for the density of states): 15 to 23 s each on 16 vCPUs (Intel Xeon).", "Of these, the runs added for the analysis of the shells (methods run: r²SCAN+rVV10) used 6.1 vCPU-minutes.", "Of these, the runs added for the analysis of the band edges (methods run: r²SCAN+rVV10) used 4.0 vCPU-minutes.", "A calculation may also rest on runs that weren't added for it."]}}